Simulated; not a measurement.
{"formula": "RhPd2", "space_group": "Immm", "property": "relaxed structure and formation energy", "method": {"name": "r²SCAN", "program": "dft", "known_error": "On alloys and other crystals with few anions or none in our tests, it missed measured formation enthalpies by 0.05 eV per atom and volumes by 1.5% on average. Its competing phases and elements may have used any of our builds. Put on one zero, their energies agreed within 0.13 meV per atom in nine of ten, but about one magnetic run in fifty ended in another state."}, "notes": ["A learned potential took the relaxation's first steps, and DFT finished it. No distortion of lower symmetry was looked for, except any that an order of spins or orbitals brings, so the crystal may be unstable against one.", "The hull is built from a list of measured and predicted phases of these elements, in the same method. Most of those were relaxed by a learned potential and then loosely by DFT, which in a few left the potential's cell as it was.", "In our tests the cohesive energies of 22 transition metals missed by 0.4 eV per atom on average, and a compound carries its elements' errors in proportion.", "The states at the Fermi level are averaged over about 0.1 eV.", "The formation energy is relative to fcc Rh and fcc Pd (ferromagnetic in r²SCAN, unlike the real metal; the moments lower that metal by about 10 meV per Pd atom).", "Our list of phases has no other structure of this formula, so none was compared.", "The calculation leaves out spin–orbit coupling, which is strong on Rh, and can change or remove the moments, and with them the order and any gap.", "r²SCAN can give a metal moments that are too large, or that the real one lacks, and can choose the wrong order."], "values": {"formation_energy_eV_per_atom": 0.06, "energy_above_hull_meV_per_atom": 60, "cohesive_energy_eV_per_atom": 4.49, "band_gap_eV": 0.0, "states_at_fermi_level_per_eV_per_atom": 0.69, "unenhanced_sommerfeld_coefficient_mJ_per_K2_per_mol_of_atoms": 1.63, "density_g_per_cm3": 11.87, "volume_Å3_per_atom": 14.73, "magnetic_order": "ferromagnetic", "kind_of_order_is_decided_in_this_method": true, "net_moment_μB_per_formula_unit": 2.36, "dimensions_of_bonding": 3, "is_polar": false, "nearest_neighbours_Å": {"Pd–Pd": 2.72, "Rh–Rh": 2.74}, "neighbours": {"Rh": "2 Rh at 2.74 Å and 10 Pd (8 at 2.75 and 2 at 2.76 Å) [cuboctahedron]", "Pd": "7 Pd (1 at 2.72, 2 at 2.74 and 4 at 2.77 Å) and 5 Rh (4 at 2.75 and 1 at 2.76 Å) [cuboctahedron]"}, "lowest_mixture_of_other_formulas": [{"formula": "Pd", "share_of_atoms": 0.667}, {"formula": "Rh", "share_of_atoms": 0.333}], "energy_above_that_mixture_meV_per_atom": 60}, "structure": {"cell": {"a": 2.743, "b": 3.911, "c": 8.236}, "sites": [["Rh", "2a", 0, 0, 0], ["Pd", "4i", 0, 0, 0.335]], "relaxed_in": "r²SCAN", "before_relaxation": {"source": "a calculated one from the Alexandria database", "space_group": "Immm", "cell": {"a": 2.757, "b": 3.951, "c": 8.307}, "sites": [["Rh", "2a", 0, 0, 0], ["Pd", "4i", 0, 0, 0.3347]]}}, "run_times": {"relaxation_and_ground_state": ["The learned potential PET-MAD, first guess at the structure, which DFT may not use (3 atoms): 13 s on 4 vCPUs (Intel Xeon).", "r²SCAN single point, 17 runs: from 4 s (3 atoms, 648 k-points, light settings) to 43 s (6 atoms, 512 k-points, spin-polarised, light settings) on 4 vCPUs (Intel Xeon), summing to 4.9 min.", "r²SCAN single point (12 atoms, 1,152 k-points, spin-polarised): 58 s on 16 vCPUs (Intel Xeon).", "r²SCAN relaxation (3 atoms, 960 k-points, spin-polarised, 5 steps): 42 s on 4 vCPUs (Intel Xeon).", "r²SCAN relaxation, 3 runs (spin-polarised, 5 steps): from 13 s (6 atoms, 420 k-points) to 27 s (12 atoms, 224 k-points) on 16 vCPUs (Intel Xeon), summing to 66 s.", "r²SCAN single point with band energies (3 atoms, 4,608 k-points, bands at 711 k-points, spin-polarised): 20 s on 16 vCPUs (Intel Xeon).", "Together these used 62 vCPU-minutes."]}}